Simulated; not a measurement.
{"formula": "K2CuSnCl5", "space_group": "Cmc2_1", "property": "orbital make-up of the electronic states", "method": {"name": "r²SCAN+rVV10, with Löwdin's projections of the states", "program": "our DFT code", "known_error": "In our tests on 61 crystals, our DFT code and VASP agreed within 0.05 eV on a centre and 1 point on a share nine times in ten, but another choice of orbitals often changes a share by 10 to 60% of itself, and typically moves a centre by 0.1 eV, or by 0.3 for an early metal's d and 0.7 for a metal's p."}, "notes": ["Our DFT code projects the states on free atoms' orbitals, made orthogonal by Löwdin's method, and our own script averages over energy, so counts and shares are approximate.", "A shell's centre is the mean energy of the middle 80% of its filled states, over all its element's atoms, and its marks are the means around their 10% and 90% points. Its count includes its share of the bonds, so a formally empty shell has one too.", "Energies are from the valence-band top, and states are counted down to −12 eV, or −17 for K 3p, Sn 5s, Sn 5p and Cl 3p. A shell may have gaps between its marks, so its centre is a mean and needn't be a level. Weight in a distant band can pull a mark far out, and the centre too.", "The shares of the highest filled and the lowest empty state are means over any states that are degenerate with them. Those within 0.3 eV can differ, since a flatter band nearby can outweigh that state.", "The rest of the states lies in shells that aren't named, such as most elements' outer s, or in no orbital, as between the atoms. Most metals' empty p shells aren't projected on, so their neighbours' counts and shares take in part of that weight.", "These states are calculated without spin–orbit coupling, which would split Sn 5p.", "The remaining notes are on the crystal's structure and ground state.", "r²SCAN binds monovalent Cu in halides too weakly against divalent Cu and the metal, by 0.3 to 0.5 eV for each Cu atom in our tests against measurement. So it makes the real CuCl, CuBr and CuI unstable, and halides with less Cu too stable.", "r²SCAN+rVV10 puts Cu's and Ag's filled d levels too high, so such a compound's gap is typically 1 to 2 eV too narrow, and can close.", "With spin–orbit coupling a gap in r²SCAN+rVV10 is usually too narrow, so it needn't be nearer the real one than the gap without."], "caution": "The crystal's structure or ground state is in some doubt; see the notes after the results.", "structure": {"cell": {"a": 4.046, "b": 17.84, "c": 12.711}, "sites": [["K", "4a", 0, 0.1311, 0], ["K", "4a", 0, 0.1048, 0.3855], ["Cu", "4a", 0, 0.4794, 0.1977], ["Sn", "4a", 0, 0.1938, 0.7083], ["Cl", "4a", 0, 0.0188, 0.6174], ["Cl", "4a", 0, 0.3073, 0.055], ["Cl", "4a", 0, 0.2756, 0.3589], ["Cl", "4a", 0, 0.3392, 0.6896], ["Cl", "4a", 0, 0.5248, 0.8735]], "relaxed_in": "r²SCAN+rVV10", "starting_structure": "a calculated one from the Alexandria database"}, "values": {"filled_shells": {"K 3p": {"electrons_per_atom": 6.0, "centre_eV": -13.65, "lower_mark_eV": -13.7, "upper_mark_eV": -13.6}, "Cu 3d": {"electrons_per_atom": 9.8, "centre_eV": -0.96, "lower_mark_eV": -2.8, "upper_mark_eV": -0.3}, "Sn 5s": {"electrons_per_atom": 1.9, "centre_eV": -5.82, "lower_mark_eV": -8.6, "upper_mark_eV": -1.6}, "Sn 5p": {"electrons_per_atom": 1.4, "centre_eV": null, "lower_mark_eV": null, "upper_mark_eV": -2.9}, "Cl 3p": {"electrons_per_atom": 5.6, "centre_eV": -3.88, "lower_mark_eV": -5.3, "upper_mark_eV": -2.5}}, "shares_within_0.3_eV_of_the_valence_band_top_percent": {"Cu 3d": 76, "Cl 3p": 22, "the rest": 3}, "shares_within_0.3_eV_of_the_conduction_band_bottom_percent": {"Sn 5p": 65, "Cl 3p": 13, "Sn 5s": 1, "Cu 3d": 1, "the rest": 20}, "shares_of_the_highest_filled_state_percent": {"Cu 3d": 71, "Cl 3p": 26, "the rest": 3}, "shares_of_the_lowest_empty_state_percent": {"Sn 5p": 72, "Cl 3p": 8, "the rest": 19}}, "ground_state": {"method": "r²SCAN+rVV10", "program": "our DFT code", "energy_above_hull_meV_per_atom": 48, "magnetic_order": "none"}, "notes_on_the_results": {"notes": ["Part of Sn 5p lies far down, among the s bands, which pull its lower mark down to −16.1 eV, and can pull its centre too, which comes out at −6.09 eV, so neither is given as a value.", "The highest energy at which K 3p holds most of the states is −13.49 eV, and the next band begins 5.65 eV above that.", "The remaining notes are on the crystal's structure and ground state.", "The crystal's relaxation moved far from the starting structure."]}, "run_times": {"this_property": ["Our DFT code, r²SCAN+rVV10 single point with density of states (18 atoms, 147 k-points, 980-point k-mesh for the density of states): 76 s on 16 vCPUs (AMD EPYC)."]}}